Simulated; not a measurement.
{"formula": "La2Pd6Si3", "space_group": "P-62m", "property": "orbital make-up of the electronic states", "method": {"name": "r²SCAN, with Löwdin's projections of the states", "program": "our DFT code", "known_error": "In our tests on 61 crystals, our DFT code and VASP agreed within 0.05 eV on a centre and 1 point on a share nine times in ten, but another choice of orbitals often changes a share by 10 to 60% of itself, and typically moves a centre by 0.1 eV, or by 0.3 for an early metal's d and 0.7 for a metal's p."}, "notes": ["Our DFT code projects the states on free atoms' orbitals, made orthogonal by Löwdin's method, and our own script averages over energy, so counts and shares are approximate.", "A shell's centre is the mean energy of the middle 80% of its filled states, over all its element's atoms, and its marks are the means around their 10% and 90% points. Its count includes its share of the bonds, so a formally empty shell has one too.", "Energies are from the Fermi level, and states are counted down to −12 eV, or −17 for La 5d and Si 3p. A shell may have gaps between its marks, so its centre is a mean and needn't be a level. Weight in a distant band can pull a mark far out, and the centre too.", "Densities of states are of both spins, and are converged to about 5%, except beside narrow peaks and in dips. Those at the Fermi level are averaged over about 0.1 eV, so beside a steep edge they take in its tail.", "The rest of the states lies in shells that aren't named, such as most elements' outer s, or in no orbital, as between the atoms. Most metals' empty p shells aren't projected on, so their neighbours' counts and shares take in part of that weight.", "The d shell of La is wide enough to take in part of the neighbours' states, so its weight in the filled states and at the Fermi level can be too high.", "The f shell of La is empty in the free atom, so its count is mixed in from other states, and its weight in the filled states and at the Fermi level depends much on the projection."], "values": {"filled_shells": {"La 5d": {"electrons_per_atom": 2.1, "centre_eV": -2.69, "lower_mark_eV": -6.9, "upper_mark_eV": -0.4}, "La 4f": {"electrons_per_atom": 0.2, "centre_eV": -2.18, "lower_mark_eV": -4.9, "upper_mark_eV": -0.3}, "Pd 4d": {"electrons_per_atom": 9.3, "centre_eV": -3.3, "lower_mark_eV": -4.8, "upper_mark_eV": -1.7}, "Si 3p": {"electrons_per_atom": 2.8, "centre_eV": -3.21, "lower_mark_eV": -5.3, "upper_mark_eV": -0.5}}, "states_at_the_fermi_level_per_eV_per_atom": 0.58, "mean_states_per_eV_per_atom_in_ranges_from_the_fermi_level": {"−1.5 to 0 eV": 0.56, "−0.3 to 0 eV": 0.48, "0 to 0.3 eV": 0.44, "0 to 1.5 eV": 0.46}, "shares_at_the_fermi_level_percent": {"Si 3p": 36, "Pd 4d": 32, "La 5d": 19, "La 4f": 3, "the rest": 10}, "states_at_the_fermi_level_per_eV_per_atom_of_its_element": {"La 5d": 0.62, "La 4f": 0.086, "Pd 4d": 0.34, "Si 3p": 0.77}}, "structure": {"cell": {"a": 7.373, "c": 4.371}, "sites": [["La", "2c", "1/3", "2/3", 0], ["Pd", "3f", 0.2112, 0, 0], ["Pd", "3g", 0.6897, 0, 0.5], ["Si", "3g", 0.357, 0, 0.5]], "relaxed_in": "r²SCAN", "starting_structure": "a calculated one from the Alexandria database"}, "ground_state": {"method": "r²SCAN", "program": "our DFT code", "energy_above_hull_meV_per_atom": 57, "magnetic_order": "none"}, "notes_on_the_results": {"notes": ["Within 1.5 eV of the Fermi level the density of states, per eV and atom and averaged over about 0.1 eV, is highest (0.82) at the lower end of that range. Within 1.5 eV of the Fermi level it is lowest (0.32) at +0.45 eV."]}, "run_times": {"this_property": ["Our DFT code, r²SCAN single point with density of states (11 atoms, 288 k-points, 1,815-point k-mesh for the density of states): 26 s on 16 vCPUs (AMD EPYC)."]}}